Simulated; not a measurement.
{"material": "an amorphous solid of 40.0% P₂O₅, 20.0% Al₂O₃, 35.0% Na₂O, 5.0% K₂O by moles", "nominal_atomic_percent": {"Al": 8.0, "K": 2.0, "Na": 14.0, "O": 60.0, "P": 16.0}, "how_its_cells_were_made": "The learned potential PET-MAD-S 1.6 cooled 6 melts of about 100 atoms (starting temperature 3300 to 4100 K) at 73 to 91 K/ps, with its pressure corrected to DFT's, to 45% of their starting temperature, and then to 300 K in a few ps. VASP, in r²SCAN+rVV10 without spin, then relaxed each glass's atoms and volume at 0 K. Springs kept the hot anions from pairing. So fast a quench leaves more disorder than a real glass has, and the composition may really crystallise or unmix.", "cell": "Number 1 of 6. One cell's values scatter about the glass's.", "atoms_in_the_cell": {"Al": 8, "K": 2, "Na": 14, "O": 60, "P": 16}, "structure": {"method": "A learned potential's quench, last relaxed in r²SCAN+rVV10 by our DFT code.", "cubic_cell_side_angstrom": 11.005, "positions_angstrom": {"Al": [[4.75, 0.46, 5.83], [9.21, 10.91, 3.0], [3.46, 4.74, 3.23], [10.92, 9.45, 10.11], [9.53, 5.07, 5.18], [8.39, 3.53, 7.34], [0.4, 6.06, 0.71], [0.66, 0.16, 4.74]], "K": [[9.58, 1.68, 10.4], [8.68, 10.29, 6.76]], "Na": [[6.37, 10.97, 10.64], [5.79, 4.13, 10.21], [10.63, 8.36, 4.85], [6.07, 8.19, 2.1], [2.58, 6.84, 8.68], [3.56, 0.9, 2.14], [5.21, 3.78, 6.06], [2.98, 8.85, 3.24], [3.01, 1.2, 10.13], [7.3, 7.38, 9.97], [0.25, 2.94, 2.58], [8.04, 5.51, 1.9], [0.88, 3.69, 7.21], [5.33, 8.84, 8.01]], "O": [[0.61, 5.91, 7.92], [0.18, 0.6, 6.56], [7.33, 3.18, 5.14], [10.48, 7.49, 0.82], [3.58, 1.14, 4.73], [10.44, 4.88, 10.82], [9.27, 9.33, 10.77], [1.16, 7.59, 3.18], [2.84, 3.28, 5.86], [2.17, 5.47, 4.15], [1.39, 10.74, 2.86], [1.97, 10.36, 7.8], [3.64, 5.52, 1.69], [0.39, 7.97, 9.32], [7.15, 3.39, 2.6], [7.36, 1.56, 0.88], [7.92, 5.15, 10.59], [4.97, 4.86, 4.07], [9.42, 6.41, 9.05], [3.74, 7.88, 0.87], [5.19, 2.94, 1.11], [5.84, 6.24, 5.85], [8.35, 6.23, 5.81], [5.28, 1.67, 6.96], [7.02, 7.36, 7.7], [5.69, 1.99, 9.39], [10.82, 6.06, 4.6], [7.46, 10.41, 2.87], [2.55, 8.04, 6.84], [10.34, 0.71, 1.78], [10.08, 10.56, 4.46], [1.81, 9.9, 5.32], [8.0, 7.63, 1.12], [9.57, 9.24, 2.29], [9.15, 4.15, 3.68], [9.75, 3.85, 6.35], [4.97, 10.04, 2.96], [6.47, 10.86, 8.25], [1.31, 1.66, 8.58], [3.92, 10.41, 0.32], [5.75, 8.82, 10.7], [2.99, 3.05, 3.3], [5.81, 1.35, 2.89], [4.03, 10.03, 6.5], [7.66, 1.99, 7.77], [3.55, 8.7, 9.47], [9.26, 3.85, 8.92], [10.16, 7.93, 7.14], [8.7, 1.67, 3.57], [4.35, 5.93, 10.31], [1.19, 1.87, 4.5], [10.75, 10.71, 8.86], [6.86, 6.44, 3.51], [1.56, 1.45, 1.01], [0.53, 5.3, 2.3], [6.19, 0.0, 4.94], [1.98, 6.28, 0.01], [4.56, 7.35, 3.97], [7.1, 4.81, 7.44], [0.84, 10.13, 0.43]], "P": [[6.38, 2.3, 1.71], [7.16, 6.21, 6.75], [5.57, 6.3, 4.24], [2.57, 9.49, 6.58], [0.81, 0.24, 1.52], [9.23, 5.05, 9.86], [3.47, 6.35, 0.43], [6.27, 1.36, 8.15], [0.95, 6.17, 3.55], [4.24, 9.05, 10.75], [8.1, 3.01, 3.87], [6.12, 10.86, 3.41], [2.64, 2.39, 4.67], [9.27, 8.42, 1.06], [0.78, 0.42, 7.93], [10.73, 7.07, 8.22]]}}, "density": {"method": "The volume that VASP's r²SCAN+rVV10 gave after the learned potential's quench.", "known_error": "It was 4% from the measured density (root mean square) in 45 oxide glasses and dense films.", "g_per_cm3": 2.58}, "thermal_conductivity": {"method": "Calculated by the harmonic theory of Allen and Feldman, in r²SCAN+rVV10 without spin, by our plane-wave PAW DFT code. That relaxed the cell's atoms again at its volume, to 0.003 eV/Å, and found its force constants by perturbation theory, at 500 eV and Γ. They were interpolated to 4×4×4 wavevectors, with the long-ranged forces of the Born charges. A mode's diffusivity sums its couplings to the others by the heat flux, and we gave that sum's delta function a Gaussian's standard deviation of 1.3 meV, which is four spacings of the lower half of the modes. The modes have Bose–Einstein statistics, and the structure is frozen at every temperature. Anharmonicity, the long free paths of sound waves, any electrons' heat and a film's interfaces are left out.", "known_error": "It usually reads low, and it failed its check on films. For about 55 bulk oxide glasses at room temperature, it gave a median 0.8 of the measured value, and 0.65 to 1.1 for eight in ten. About a quarter of those were measured as diffusivities, which we multiplied by our own heat capacities. For 19 oxide and nitride films the median was 0.8 too, but that range was 0.5 to 1.6, and it predicted the changes between one laboratory's films no better than assuming none. In–Zn and In–Ga–Zn oxides read 0.45 to 0.75, and no oxide of Hf or Zr could be checked. Other temperatures are nearly unchecked, and the cold values can be much lower still, as Si₃N₄'s was at 100 K.", "cautions": ["Some of these results are doubtful; see the notes after them."], "at_300_k_w_per_m_k": 0.657, "along_x_y_and_z_at_300_k_w_per_m_k": [0.617, 0.603, 0.75], "by_temperature_w_per_m_k": {"100 K": 0.403, "150 K": 0.511, "200 K": 0.577, "250 K": 0.623, "300 K": 0.657, "400 K": 0.703, "500 K": 0.733, "600 K": 0.753}, "notes_on_the_results": {"cautions": ["In this cell, some interpolated modes away from Γ are imaginary, and are left out."]}}, "dielectric_response": {"method": "Perturbation theory in r²SCAN+rVV10 by our DFT code, on a shifted 2×2×2 mesh, with the ions' part from the harmonic modes at Γ. One soft mode can dominate that part in a cell.", "known_error": "These weren't themselves checked against measurements. In 356 oxide cells both constants were a median 2% above those of a method in VASP, whose static constant erred by about 25% against measured oxides. That one was 1.6 to 1.8 times too high for five of nine films with much La or Zr, and only 0.4 to 0.6 of the four highest measured constants, those of Nb₂O₅, SrTa₂O₆, LaLuO₃ and a bismuth borate.", "electronic_dielectric_constant": 2.26, "static_dielectric_constant": 7.25, "mean_born_charges_e": {"Al": 2.78, "K": 1.2, "Na": 1.09, "O": -1.52, "P": 3.2}}, "run_times": ["r²SCAN+rVV10 relaxation, perturbation theory with a field and Allen–Feldman sums in our DFT code (100 atoms): 464 s on 16 vCPUs (AMD EPYC)."]}